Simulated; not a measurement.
{"formula": "Cr5Sb4", "space_group": "I4/m", "property": "orbital make-up of the electronic states", "method": {"name": "r²SCAN, with Löwdin's projections of the states", "program": "our DFT code", "known_error": "In our tests on 61 crystals, our DFT code and VASP agreed within 0.05 eV on a centre and 1 point on a share nine times in ten, but another choice of orbitals often changes a share by 10 to 60% of itself, and typically moves a centre by 0.1 eV, or by 0.3 for an early metal's d and 0.7 for a metal's p."}, "notes": ["Our DFT code projects the states on free atoms' orbitals, made orthogonal by Löwdin's method, and our own script averages over energy, so counts and shares are approximate.", "A shell's centre is the mean energy of the middle 80% of its filled states, over all its element's atoms, and its marks are the means around their 10% and 90% points. Its count includes its share of the bonds, so a formally empty shell has one too.", "Energies are from the Fermi level, and states are counted down to −17 eV. A shell may have gaps between its marks, so its centre is a mean and needn't be a level. Weight in a distant band can pull a mark far out, and the centre too.", "Densities of states are of both spins, and are converged to about 5%, except beside narrow peaks and in dips. Those at the Fermi level are averaged over about 0.1 eV, so beside a steep edge they take in its tail.", "The rest of the states lies in shells that aren't named, such as most elements' outer s, or in no orbital, as between the atoms. Most metals' empty p shells aren't projected on, so their neighbours' counts and shares take in part of that weight.", "These states are calculated without spin–orbit coupling, which would split Sb 5p.", "The remaining notes are on the crystal's structure and ground state.", "r²SCAN puts the magnetic metals Cr, Fe and Co too low in energy beside many of their compounds, so one that has been made can seem unstable, most of all where that element is among its competing phases.", "r²SCAN can give a metal moments that are too large, or that the real one lacks, and can choose the wrong order.", "r²SCAN's large moments on Cr made several metals' volumes over 5% too large in our tests."], "structure": {"cell": {"a": 9.907, "c": 3.821}, "sites": [["Cr", "2a", 0, 0, 0], ["Cr", "8h", 0.3175, 0.3916, 0], ["Sb", "8h", 0.0651, 0.278, 0]], "relaxed_in": "r²SCAN", "starting_structure": "a guess, made by putting other elements into another crystal's structure, and relaxing or resizing it with learned potentials"}, "values": {"filled_shells": {"Cr 3d": {"electrons_per_atom": 5.0, "centre_eV": -1.95, "lower_mark_eV": -3.8, "upper_mark_eV": -0.7}, "Sb 5s": {"electrons_per_atom": 1.7, "centre_eV": -9.25, "lower_mark_eV": -10.6, "upper_mark_eV": -4.3}, "Sb 5p": {"electrons_per_atom": 3.6, "centre_eV": -2.8, "lower_mark_eV": -4.9, "upper_mark_eV": -0.7}}, "states_at_the_fermi_level_per_eV_per_atom": 0.5, "mean_states_per_eV_per_atom_in_ranges_from_the_fermi_level": {"−1.5 to 0 eV": 0.99, "−0.3 to 0 eV": 0.73, "0 to 0.3 eV": 0.43, "0 to 1.5 eV": 0.44}, "shares_at_the_fermi_level_percent": {"Cr 3d": 58, "Sb 5p": 32, "Sb 5s": 2, "the rest": 7}, "states_at_the_fermi_level_per_eV_per_atom_of_its_element": {"Cr 3d": 0.53, "Sb 5s": 0.027, "Sb 5p": 0.36}}, "ground_state": {"method": "r²SCAN", "program": "our DFT code", "energy_above_hull_meV_per_atom": 124, "magnetic_order": "antiferromagnetic"}, "notes_on_the_results": {"notes": ["Within 1.5 eV of the Fermi level the density of states, per eV and atom and averaged over about 0.1 eV, is highest (1.70) at −1.40 eV. Within 1.5 eV of the Fermi level it is lowest (0.32) at +0.65 eV."]}, "run_times": {"this_property": ["Our DFT code, r²SCAN single point with density of states (18 atoms, 144 k-points, 833-point k-mesh for the density of states, spin-polarised): 2.6 min on 16 vCPUs (Intel Xeon)."]}}